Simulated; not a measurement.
{"subject": "Diffusion of one Pt adatom on Mg(0001)", "series": ["Adatoms on Mg(0001), in which the adatom changes", "Pt adatoms on metals' close-packed faces, in which the substrate's metal changes"], "substrate": "The cell has Mg₆₄ and one adatom, in 12.71 × 12.71 Å at 60°, and is 23.2 Å high. It was cut from the hcp crystal (a = 3.177 Å in r²SCAN+rVV10, and r²SCAN+rVV10's c/a of 1.618), with close-packed rows along x, and its lowest 32 atoms are held. The clean slab was relaxed in each semilocal method, also from one random shake, which found nothing lower by over 0.02 eV. No other reconstruction was tried, whatever the real face does.", "method": {"r²SCAN+rVV10": "Plane-wave PAW in the DFT code, with a cutoff of 570 eV (the middle of a smooth one), 3 × 3 k-points centred on Γ, Gaussian smearing of 0.15 eV extrapolated to zero, and a dipole correction. Sites and saddles were run without spin, unless a test of each found a lower magnetic state. Each site and saddle is converged to 0.03 eV/Å on DFT's own forces, and each saddle's DFT curvature along its path is negative or nearly zero, unless a doubt says otherwise. Forces had an SCF tolerance of 1e-6 eV an atom, which is looser than the default. Each energy had the default, and the program's search for lower electronic states.", "PBEsol": "Converged in the same way at its own lattice constant (-0.0%), with a cutoff of 420 eV. Its points began at r²SCAN+rVV10's, and it had no search of its own for other sites or paths.", "RPBE": "Converged in the same way at its own lattice constant (+1.7%), with a cutoff of 420 eV. r²SCAN+rVV10's points didn't give its barriers, so it had a search of its own, from those paths.", "search": "The learned potential PET-MAD-S v1.6.0, corrected to this case's 38 r²SCAN+rVV10 points, proposed the structures. From 6 unlike places it found 1 site and traced 2 paths between sites, and 2 exchanges with one surface atom, of which DFT followed the lowest if it came within about 0.6 eV of the hops. Every energy here is DFT's, but which sites a saddle joins, and the stability of each point in other directions, rest on that corrected potential.", "left_out": "The energies have no zero-point or thermal part, and no spin–orbit coupling. The cell is neutral, and the surface has no defects but those named."}, "known_errors": ["Against 87 measured barriers on flat faces, mostly of metals, r²SCAN+rVV10's median error is 26% (0.08 eV), more often too high than too low, which misses our mark of 20%. Between cases that share an adatom or a substrate and differ by over 0.1 eV, it has the right order in 169 of 186 pairs, with a mean error of 47% of the mean difference. The measurements have errors too, and those of different laboratories sometimes differ severalfold. On the 67 that all three have, the median errors are 25% in r²SCAN+rVV10, 26% in PBEsol and 19% in RPBE.", "Against 26 measured adsorption energies of metal atoms, nearly all on metals, r²SCAN+rVV10's median error is 26% (0.53 eV; always guessing the measured median gives 15%), and it binds too strongly in 21. That misses our mark of 10%.", "A harder search from other starts, begun on another potential, was made for 24 random cases of this sort. It changed none of 31 barriers by over 0.03 eV, and 2 more had a value in only one of the searches. Rearranged structures are only met by chance, and it met one over 0.1 eV below the usual search's lowest in 1 of those cases. In one its lowest site was 1.6 eV (20%) higher.", "In 15 random cases on flat metals, two more layers with a finer k-mesh and more vacuum changed barriers by a mean of 0.01 eV (2% of their mean size) and at most 0.03 eV, and adsorption energies by a mean of 0.04 eV (1% or less of their mean size) and at most 0.14 eV. In 1 case the larger cell gave no barrier. In one more the two cells' lowest sites were unlike structures, 2.8 eV apart.", "In 11 random cases on flat metals, a wider cell changed barriers by a mean of 0.01 eV (3% of their mean size) and at most 0.07 eV, and adsorption energies by a mean of 0.04 eV (1% of their mean size) and at most 0.11 eV. In one more the two cells' lowest sites were unlike structures, 1.1 eV apart."], "meanings": "An adsorption energy is from the clean slab and the free atom, and is negative where the atom binds. A barrier for hopping is the highest saddle on the lowest route that was found from the adatom's lowest site to a copy of it, less that site's energy. A structure counts as rearranged, and not as a site, if an atom of the slab has left its place, or if the adatom lies over 2 Å below where it would touch the slab from above (by covalent radii). In an exchange the adatom takes a surface atom's place, and that atom becomes the adatom. Its barrier also counts from the lowest site.", "doubts": ["Some of these results are doubtful; see the notes after them."], "energies_eV": {"barrier for hopping, in the easiest direction": {"r²SCAN+rVV10": 0.198, "PBEsol": 0.221}, "barrier for exchange with a surface atom": {"r²SCAN+rVV10": 0.237, "PBEsol": 0.175, "RPBE": 0.256}, "adsorption energy": {"r²SCAN+rVV10": -5.821, "PBEsol": -6.133, "RPBE": -5.13}, "energy after an exchange, from the adatom's lowest site": {"r²SCAN+rVV10": -1.634}, "adsorption energy in the rearranged structure": {"r²SCAN+rVV10": -7.455}}, "not_found": ["RPBE has no barrier for hopping in the easiest direction, as it didn't converge on a saddle at the top of the path."], "agreement_between_methods": ["The barrier for hopping spans 0.023 eV among these 2 methods, or 11% of their mean size.", "The adsorption energy spans 1.003 eV among these 3 methods, or 18% of their mean size.", "Of the easiest hop and exchange, the easiest hop is lower in r²SCAN+rVV10, while exchange is lower in PBEsol.", "They agree on the sign of each energy that more than one of them gives."], "rates_per_second": {"about": "At 25, 100, 250 and 400 °C, for crossing one copy of that saddle from the site that its barrier counts from, by transition-state theory with no tunnelling or recrossing. The prefactors haven't been checked against measurements, and an error of 0.1 eV in a barrier changes a rate 49-fold at 25 °C and 5.6-fold at 400 °C.", "hopping, in the easiest direction": {"prefactor": "6.2e12, 7.8e12, 1.1e13, 1.4e13 (assumed to be kT/h, so these rates may be tenfold off or more)", "r²SCAN+rVV10": "2.8e9, 1.6e10, 1.3e11, 4.6e11", "PBEsol": "1.1e9, 8.1e9, 8.1e10, 3.1e11", "fastest_over_slowest": "2.4, 2, 1.7, 1.5"}, "exchange with a surface atom": {"prefactor": "6.2e12, 7.8e12, 1.1e13, 1.4e13 (assumed to be kT/h, so these rates may be tenfold off or more)", "r²SCAN+rVV10": "6.1e8, 4.9e9, 5.7e10, 2.4e11", "PBEsol": "6.8e9, 3.4e10, 2.2e11, 6.9e11", "RPBE": "2.9e8, 2.7e9, 3.7e10, 1.7e11", "fastest_over_slowest": "23, 12, 6, 4"}}, "routes_in_r²SCAN+rVV10": {"barrier for hopping, in the easiest direction": "Routes of this height span the whole plane. On the corrected potential one of them has 2 moves, of 1.7 and 1.5 Å, and advances by (-1.6, -2.8) Å.", "barrier for exchange with a surface atom": "On the corrected potential the Mg atom that is pushed out ends 2.2 Å from where the adatom was."}, "sites_and_saddles_in_r²SCAN+rVV10": {"lowest site": {"place": "a bridge", "nearest_neighbours_A": "2 Mg at 2.45, 1 Mg at 2.68, 1 Mg at 2.72", "height_over_the_clean_slab's_outermost_atom_A": 1.38, "most_displaced_atom_of_the_slab": "Mg, by 0.43 Å", "adatom's_Hirshfeld_moment_muB": 0.0, "change_in_the_work_function_eV": 0.11, "atoms_around_the_adatom_A": "Pt 0.00 0.00 0.00; Mg 0.99 -1.58 -1.59; Mg -0.87 1.64 -1.59; Mg -2.10 -1.21 -1.13; Mg 2.14 1.24 -1.13; Mg -0.70 -0.41 -4.05"}, "saddle of the hop": {"energy_over_the_lowest_site_eV": 0.198, "place": "an fcc hollow (above no atom of the second layer)", "nearest_neighbours_A": "2 Mg at 2.47, 1 Mg at 2.48", "height_over_the_clean_slab's_outermost_atom_A": 1.53, "most_displaced_atom_of_the_slab": "Mg, by 0.11 Å", "adatom's_Hirshfeld_moment_muB": 0.0, "change_in_the_work_function_eV": 0.13, "adatom's_rough_share_of_the_motion_along_the_path": 0.48, "atoms_around_the_adatom_A": "Pt 0.00 0.00 0.00; Mg 0.05 -1.88 -1.60; Mg -1.61 1.00 -1.59; Mg 1.67 0.98 -1.55; Mg -3.14 -1.80 -1.49; Mg 3.24 -1.81 -1.51; Mg 0.04 3.74 -1.51"}, "saddle of the exchange": {"energy_over_the_lowest_site_eV": 0.237, "nearest_neighbours_A": "2 Mg at 2.42, 1 Mg at 2.55, 1 Mg at 2.79, 1 Mg at 2.85", "height_over_the_clean_slab's_outermost_atom_A": 0.69, "most_displaced_atom_of_the_slab": "Mg, by 0.65 Å", "adatom's_Hirshfeld_moment_muB": 0.0, "change_in_the_work_function_eV": 0.11, "adatom's_rough_share_of_the_motion_along_the_path": 0.23, "atoms_around_the_adatom_A": "Pt 0.00 0.00 0.00; Mg 0.61 2.16 -0.89; Mg -1.57 -1.61 -0.89; Mg 2.16 -1.25 -0.52; Mg -2.36 1.36 -0.62; Mg 0.37 -0.22 -2.82; Mg 3.64 1.58 -0.72; Mg 0.45 -3.95 -0.72"}, "end of the exchange": {"energy_over_the_lowest_site_eV": -1.634, "nearest_neighbours_A": "1 Mg at 2.50, 2 Mg at 2.62, 2 Mg at 2.64, 1 Mg at 2.85, 2 Mg at 2.96", "height_over_the_clean_slab's_outermost_atom_A": -0.73, "most_displaced_atom_of_the_slab": "Mg, by 1.50 Å, with its neighbours 1 Pt at 2.50 Å", "adatom's_Hirshfeld_moment_muB": 0.0, "change_in_the_work_function_eV": -0.18, "atoms_around_the_adatom_A": "Pt 0.00 0.00 0.00; Mg 0.00 -1.38 2.08; Mg 1.64 0.24 -2.03; Mg -1.64 0.24 -2.03; Mg -1.55 2.00 0.76; Mg 1.55 2.00 0.76; Mg 0.00 -2.36 -1.60; Mg -2.79 -0.80 0.60; Mg 2.79 -0.80 0.60; Mg 0.00 2.89 -1.87; Mg -1.62 -3.68 0.83; Mg 1.62 -3.68 0.83"}}, "in_the_other_searches": {"RPBE": {"lowest site": {"place": "a bridge", "nearest_neighbours_A": "2 Mg at 2.50, 1 Mg at 2.73, 1 Mg at 2.78", "size_of_the_adatom's_moment_muB": 0.0}}}, "clean_surface": {"work_function_eV": {"r²SCAN+rVV10": 3.96, "PBEsol": 3.86, "RPBE": 3.73}}, "free_atom": {"moment_muB": {"r²SCAN+rVV10": 2.0, "PBEsol": 2.0, "RPBE": 2.0}, "has_fractional_occupations_in": ["PBEsol"]}, "notes_on_the_results": {"doubts": ["The search in r²SCAN+rVV10 ended with a site or path that DFT hadn't converged and that might change a barrier.", "The search met a structure in which the atom has gone beneath the surface, or displaced or reacted with its atoms, and which is 1.63 eV lower in r²SCAN+rVV10 and 1.18 eV lower in RPBE. So any barriers are those of a metastable adatom. In r²SCAN+rVV10 that structure is the exchange's end."]}, "run_times": ["r²SCAN+rVV10 relaxation of a bulk metal in the DFT code (2 atoms): 15 s on 8 vCPUs (AMD EPYC).", "r²SCAN+rVV10 relaxation of a clean slab (64 atoms): 142 s on 16 vCPUs (AMD EPYC).", "search for sites and paths on the learned potential PET-MAD-S v1.6.0 (65 atoms): 78 s on 8 vCPUs (Intel Xeon).", "r²SCAN+rVV10 single points that steer the search in the DFT code, 5 runs (65 atoms): 13 to 16 s each on one H100.", "search for sites and paths on the learned potential PET-MAD-S v1.6.0, corrected to the DFT points so far, 11 runs (65 atoms): 169 to 595 s each on 8 vCPUs (AMD EPYC, Intel Xeon).", "r²SCAN+rVV10 points that settle a minimum, and its search for lower states, in the DFT code, 3 runs (65 atoms): 33 to 63 s each on one H100.", "r²SCAN+rVV10 points that settle a saddle, and its search for lower states, in the DFT code, 4 runs (65 atoms): 37 to 104 s each on one H100.", "r²SCAN+rVV10 single point of a clean slab, with the search for lower states, in the DFT code (64 atoms): 24 s on one H100.", "r²SCAN+rVV10 states of a free atom in the DFT code (1 atoms): 323 s on 8 vCPUs (AMD EPYC).", "PBEsol relaxation of a bulk metal in the DFT code (2 atoms): 7 s on 8 vCPUs (AMD EPYC).", "PBEsol relaxation of a clean slab, 2 runs (64 atoms): 26 to 138 s each on 16 vCPUs (AMD EPYC, Intel Xeon).", "PBEsol single point of a clean slab, with the search for lower states, in the DFT code (64 atoms): 162 s on 16 vCPUs (Intel Xeon).", "PBEsol states of a free atom in the DFT code (1 atoms): 16 s on 8 vCPUs (AMD EPYC).", "PBEsol points that settle a minimum, and its search for lower states, in the DFT code (65 atoms): 29 s on one H100.", "PBEsol points that settle a saddle, and its search for lower states, in the DFT code, 3 runs (65 atoms): 33 to 45 s each on one H100.", "RPBE relaxation of a bulk metal in the DFT code (2 atoms): 7 s on 8 vCPUs (AMD EPYC).", "RPBE relaxation of a clean slab, 2 runs (64 atoms): 17 to 274 s each on 16 vCPUs (AMD EPYC, Intel Xeon).", "RPBE single point of a clean slab, with the search for lower states, in the DFT code (64 atoms): 136 s on 16 vCPUs (AMD EPYC).", "RPBE states of a free atom in the DFT code (1 atoms): 24 s on 8 vCPUs (AMD EPYC).", "RPBE points that settle a minimum, and its search for lower states, in the DFT code, 3 runs (65 atoms): 21 to 58 s each on one H100.", "RPBE points that settle a saddle, and its search for lower states, in the DFT code, 8 runs (65 atoms): 29 to 74 s each on one H100.", "RPBE single points that steer the search in the DFT code, 2 runs (65 atoms): 10 to 11 s each on one H100."]}